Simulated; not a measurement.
{"formula": "BaZnSiO4", "space_group": "Cm", "property": "effective masses", "method": {"name": "r²SCAN without spin–orbit coupling or phonons, as the bare bands' conductivity masses, averaged over each edge's carriers at 300 K", "program": "The DFT code and BoltzTraP2 26.3.1", "known_error": "In our tests against HSE06 with spin–orbit coupling, r²SCAN's mean masses were 8% off for the electrons of 12 semiconductors and 13% off for the holes of nine, which were mostly too light."}, "notes": ["A carrier's mass is the harmonic mean over directions.", "The distance to the next band is the least at one k-point, among the states within 0.1 eV of the edge.", "Coordinates of k are in the reciprocal axes of the conventional cell.", "The remaining notes are on the crystal's structure and ground state.", "The gap in r²SCAN is typically 20 to 30% too narrow, by our tests."], "caution": "The crystal's structure or ground state is in some doubt; see the notes after the results.", "values": {"electron_mass_mₑ": 0.45, "electron_masses_by_direction_mₑ": {"at 10° from [10−1]": 0.42, "at 26° from [101]": 0.45, "along b": 0.47}, "electron_density_of_states_mass_mₑ": 0.44, "effective_density_of_conduction_states_at_300_K_per_cm3": 7.3e+18, "conduction_bottom_at": "Γ", "distance_to_the_next_conduction_band_eV": 2.22, "hole_mass_mₑ": 2.6, "hole_masses_by_direction_mₑ": {"along b": 1.2, "at 12° from a": 3.9, "at 12° from the normal to the ab plane": 15}, "hole_density_of_states_mass_mₑ": 3.8, "effective_density_of_valence_states_at_300_K_per_cm3": 1.9e+20, "valence_top_at": "zone-boundary point k = (1, 0, −0.5)", "distance_to_the_next_valence_band_eV": 0.1}, "structure": {"cell": {"a": 9.157, "b": 5.585, "c": 5.164, "beta": 123.93}, "sites": [["Ba", "2a", 0, 0, 0], ["Zn", "2a", 0.2782, 0, 0.7747], ["Si", "2a", 0.5215, 0, 0.5176], ["O", "2a", 0.3278, 0, 0.1883], ["O", "2a", 0.498, 0, 0.809], ["O", "4b", 0.1309, 0.2641, 0.5337]], "relaxed_in": "r²SCAN", "starting_structure": "a calculated one from the Open Quantum Materials Database"}, "ground_state": {"method": "r²SCAN", "program": "dft", "energy_above_hull_meV_per_atom": 83, "magnetic_order": "none"}, "notes_on_the_results": {"notes": ["The remaining notes are on the crystal's structure and ground state.", "Another structure of this formula, one from the Materials Project in space group P6_3, lies 73 meV per atom below the crystal."]}, "run_times": {"this_property": ["r²SCAN single point with band energies, 3 runs (7 atoms, 75 k-points): from 15 s (bands at 257 k-points) to 20 s (bands at 292 k-points) on 4 vCPUs (AMD EPYC), summing to 51 s.", "r²SCAN single point with band energies, 2 runs (7 atoms, 75 k-points, bands at 320 k-points): 6 to 35 s each on 16 vCPUs.", "BoltzTraP2, band interpolation and Boltzmann transport (7 atoms, 4 bands, 659 irreducible k-points): 14 s on 4 vCPUs (AMD EPYC).", "Together these used 15 vCPU-minutes."]}}